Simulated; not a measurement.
{"material": "amorphous SiO₂ on monolayer WSe₂", "family": "amorphous insulators on monolayer channels", "design": {"channel": "WSe2", "host": "Si", "guest": null, "share": 0.3, "nitrogen": 0}, "what": "one periodic stack of amorphous SiO₂ and monolayer WSe₂, with two interfaces", "formula": "W12H8O96Se24Si46", "method": "A stack is periodic, with one perfect trigonal prismatic sheet of 12 formula units between the two faces of a film of the insulator. The film was melted and quenched alone by the learned potential PET-MAD, with every mass set to 25 u, and four hydrogens on each face, which extra anions balance (two H₂O in an oxide). Restraints kept it within 21 Å, the anions apart, and each hydrogen on an anion near its face. That potential, with D3's dispersion, laid the sheet on the film and set the stack's height. Then r²SCAN+rVV10 relaxed its atoms for up to about eight steps at Γ, and r²SCAN at one other k-point lined up the sheet and the film's middle by the potentials at their atoms. The insulator's edges are medians over 6 cells of the glass alone, which PET-MAD quenched and r²SCAN relaxed. They are from PBE0 with 1/ε∞ of exact exchange, in one snapshot of PET-MAD's zero-point and 300 K vibrations. The sheet is cut from the 2H crystal, as r²SCAN+rVV10 relaxes that. Its edges are the free sheet's in HSE06, each moved as spin–orbit coupling moves r²SCAN's. The code is our DFT code, but for the crystal, the spin–orbit shifts and the glass's ε∞, which are VASP's.", "check_against_measurements": {"summary": "This method failed its check, against 20 barriers for holes by photoemission on MoS₂ and WS₂ of one or more layers. A change of insulator was 1.31 eV off (root mean square), where 0.5 was allowed and predicting no change gives 1.28. The values were 1.0 eV off, and the worst, one each of TiO₂ and ZnO, 2.5 eV. Three changes of channel on silica were 0.95 eV off, against 0.57. Six conduction edges by internal photoemission were from 0.4 eV too low to 1.4 eV too high. These figures are from before hydrogen was tethered to the anions in the melt. The channel's gap, which the barrier for electrons subtracts, is unchecked, as are the density, the permittivity and the bonds.", "properties": {}}, "caveats": ["The barriers rest on the dipoles of the film's faces, which the potential and the assumed amount of hydrogen set, and the standard errors leave that out. The potential feels no long-range field, and nothing keeps a film unpolarised. So a stack's barriers are for the film's middle, between faces whose own can differ by 2 eV. An insulator that is grown on a sheet may meet it quite differently, and its screening of the sheet's gap isn't included.", "A stack has a gap if r²SCAN gives it over 0.3 eV at its one k-point. The others are averaged in, and the mean is unsound if they are the majority.", "By our own rule, a cell is partly crystallised if its cations' strongest Bragg peak is over half a perfect crystal's. Glassy ones have 0.15 to 0.4 of it, and some lie between.", "The hybrid's gaps of these glasses can miss those of real films by about 2 eV either way. Silica's is 9.9 eV against a measured 8.9 (Afanas'ev and Stesmans, 2000).", "The quick quench leaves defects in some films, such as molecules of water, or silicon with under four anions."], "against_photoemission": "In this design's estimate for four sheets, against channels of more than one layer, the insulator's conduction edge over the channel's valence edge is 0.70 eV below one group's measured value.", "this_stack": {"electron_barrier_ev": 2.835, "hole_barrier_ev": 5.232, "r2scan_gap_at_one_k_point_ev": 2.287}, "mean_of_all_stacks": {"electron_barrier_ev": 2.394, "hole_barrier_ev": 5.673, "percent_with_a_gap": 93.75}, "partly_crystallised": false, "strongest_bragg_peak_of_the_cations": 0.231, "closest_pair_across_without_hydrogen": {"atoms": "Se–O", "angstrom": 3.08}, "hydrogens_on_no_anion": 0, "quench_ps": 13.8, "structure_from_learned_potential": {"lattice_angstrom": [[11.424, 0.0, 0.0], [-5.712, 9.894, 0.0], [0.0, 0.0, 28.083]], "sites_fractional": [["W", 0.1735, 0.687, 0.0594], ["Se", 0.84, 0.3541, 0.0007], ["Se", 0.8403, 0.3541, 0.1195], ["W", 0.3399, 0.022, 0.0603], ["Se", 0.0063, 0.6873, 0.0006], ["Se", 0.0069, 0.6877, 0.1183], ["W", 0.1725, 0.187, 0.0604], ["Se", 0.8403, 0.8546, 0.0007], ["Se", 0.8406, 0.8549, 0.1194], ["W", 0.3399, 0.5214, 0.0601], ["Se", 0.007, 0.1876, 0.0008], ["Se", 0.0062, 0.1879, 0.1195], ["W", 0.5079, 0.8543, 0.06], ["Se", 0.1739, 0.5208, 0.0005], ["Se", 0.1735, 0.5219, 0.1189], ["W", 0.5075, 0.3546, 0.0606], ["Se", 0.1737, 0.0216, 0.0008], ["Se", 0.1733, 0.021, 0.1197], ["W", 0.6743, 0.6881, 0.0602], ["Se", 0.3393, 0.3537, 0.0017], ["Se", 0.3401, 0.3547, 0.1195], ["W", 0.8403, 0.0212, 0.0601], ["Se", 0.5073, 0.6872, 0.0009], ["Se", 0.5073, 0.6877, 0.1191], ["W", 0.674, 0.1876, 0.0603], ["Se", 0.3407, 0.8556, 0.0012], ["Se", 0.3405, 0.8547, 0.1183], ["W", 0.8397, 0.5203, 0.0602], ["Se", 0.5074, 0.188, 0.0013], ["Se", 0.5071, 0.1877, 0.1196], ["W", 0.007, 0.8553, 0.0599], ["Se", 0.6744, 0.5215, 0.0016], ["Se", 0.6737, 0.5214, 0.1195], ["W", 0.0068, 0.3545, 0.0599], ["Se", 0.6741, 0.0213, 0.0007], ["Se", 0.6734, 0.0205, 0.1195], ["Si", 0.5266, 0.2486, 0.6771], ["O", 0.1133, 0.4309, 0.6005], ["Si", 0.1485, 0.203, 0.3811], ["O", 0.1246, 0.6327, 0.3697], ["Si", 0.6702, 0.1749, 0.4618], ["Si", 0.0581, 0.432, 0.2665], ["O", 0.8929, 0.5363, 0.6335], ["O", 0.873, 0.9293, 0.311], ["O", 0.945, 0.3585, 0.6724], ["O", 0.2616, 0.968, 0.7321], ["O", 0.1891, 0.139, 0.708], ["Si", 0.0548, 0.708, 0.2629], ["O", 0.465, 0.5556, 0.4461], ["Si", 0.1759, 0.4663, 0.8299], ["O", 0.7753, 0.4197, 0.7831], ["O", 0.6638, 0.454, 0.234], ["O", 0.1103, 0.69, 0.4728], ["O", 0.0454, 0.945, 0.7745], ["O", 0.6643, 0.2263, 0.2662], ["O", 0.9965, 0.2212, 0.5444], ["O", 0.5542, 0.2761, 0.8305], ["Si", 0.7871, 0.202, 0.283], ["O", 0.4386, 0.0902, 0.6631], ["O", 0.9246, 0.293, 0.2509], ["Si", 0.6997, 0.8248, 0.8155], ["O", 0.8017, 0.2244, 0.4274], ["Si", 0.2051, 0.5669, 0.3468], ["O", 0.4663, 0.8835, 0.815], ["O", 0.699, 0.5371, 0.8477], ["O", 0.4422, 0.6941, 0.7033], ["O", 0.1046, 0.4247, 0.3207], ["O", 0.3015, 0.0541, 0.2826], ["Si", 0.0364, 0.9159, 0.6202], ["Si", 0.3712, 0.0465, 0.4142], ["O", 0.1894, 0.5656, 0.6807], ["O", 0.8512, 0.579, 0.4542], ["Si", 0.1168, 0.0092, 0.4594], ["Si", 0.9874, 0.0775, 0.5408], ["Si", 0.5928, 0.8047, 0.7176], ["O", 0.3786, 0.7407, 0.2143], ["O", 0.2125, 0.1999, 0.3288], ["Si", 0.5532, 0.4027, 0.8561], ["O", 0.2947, 0.8992, 0.3859], ["O", 0.6935, 0.6581, 0.2927], ["O", 0.3106, 0.6105, 0.8216], ["O", 0.8275, 0.9679, 0.535], ["Si", 0.4295, 0.7475, 0.846], ["Si", 0.9339, 0.6264, 0.5855], ["O", 0.177, 0.935, 0.6405], ["O", 0.7333, 0.0416, 0.281], ["O", 0.5493, 0.2692, 0.7346], ["O", 0.5998, 0.7995, 0.3248], ["O", 0.9034, 0.5053, 0.8667], ["Si", 0.9944, 0.7175, 0.4511], ["Si", 0.1927, 0.0519, 0.7531], ["O", 0.6324, 0.5297, 0.4968], ["O", 0.195, 0.4821, 0.2346], ["O", 0.2753, 0.1649, 0.7944], ["O", 0.3865, 0.1531, 0.3734], ["O", 0.1893, 0.3388, 0.6689], ["O", 0.5547, 0.8587, 0.5534], ["Si", 0.3818, 0.4901, 0.3991], ["O", 0.2877, 0.5553, 0.3899], ["O", 0.6476, 0.7869, 0.4819], ["O", 0.8418, 0.2518, 0.8692], ["Si", 0.7415, 0.9428, 0.3221], ["O", 0.8309, 0.2545, 0.3369], ["O", 0.2717, 0.0348, 0.4581], ["O", 0.7266, 0.9801, 0.8133], ["O", 0.8235, 0.5358, 0.5455], ["O", 0.1576, 0.7946, 0.22], ["O", 0.2796, 0.3298, 0.4066], ["O", 0.6919, 0.8373, 0.6725], ["O", 0.8532, 0.3231, 0.5846], ["O", 0.9425, 0.7693, 0.5961], ["O", 0.0174, 0.2238, 0.3841], ["O", 0.6742, 0.0543, 0.4931], ["O", 0.3508, 0.3835, 0.7416], ["Si", 0.3321, 0.6941, 0.6663], ["Si", 0.6045, 0.9919, 0.7871], ["O", 0.6773, 0.3073, 0.6539], ["O", 0.0452, 0.46, 0.5162], ["O", 0.4376, 0.4193, 0.83], ["O", 0.0341, 0.4377, 0.8044], ["Si", 0.137, 0.6245, 0.52], ["O", 0.3723, 0.7535, 0.8981], ["O", 0.4766, 0.295, 0.2965], ["Si", 0.3399, 0.173, 0.3206], ["Si", 0.4243, 0.7066, 0.5585], ["Si", 0.9743, 0.8373, 0.8172], ["O", 0.9451, 0.9217, 0.6642], ["O", 0.6478, 0.1469, 0.7865], ["Si", 0.8326, 0.9642, 0.6565], ["O", 0.0854, 0.0974, 0.496], ["O", 0.8363, 0.8342, 0.8336], ["Si", 0.8364, 0.3736, 0.6376], ["O", 0.7455, 0.4619, 0.312], ["Si", 0.7453, 0.4824, 0.4952], ["O", 0.0245, 0.7702, 0.3962], ["O", 0.0096, 0.8537, 0.4758], ["Si", 0.1491, 0.783, 0.3659], ["O", 0.8527, 0.0967, 0.6372], ["O", 0.0794, 0.8837, 0.8615], ["Si", 0.7599, 0.5743, 0.2722], ["O", 0.5945, 0.9432, 0.7325], ["O", 0.4732, 0.603, 0.5394], ["O", 0.0843, 0.6674, 0.567], ["O", 0.2995, 0.6657, 0.3038], ["O", 0.691, 0.3191, 0.4857], ["Si", 0.2912, 0.2965, 0.6928], ["Si", 0.8589, 0.1823, 0.3821], ["Si", 0.6265, 0.3418, 0.278], ["Si", 0.1044, 0.4162, 0.6577], ["O", 0.1242, 0.8016, 0.3095], ["O", 0.4841, 0.5358, 0.3531], ["Si", 0.6319, 0.2778, 0.7821], ["O", 0.3802, 0.682, 0.6135], ["Si", 0.9609, 0.4033, 0.8577], ["O", 0.425, 0.3104, 0.6646], ["O", 0.5222, 0.0976, 0.4351], ["Si", 0.3152, 0.3236, 0.7949], ["Si", 0.6772, 0.9212, 0.5143], ["Si", 0.9969, 0.3542, 0.5608], ["O", 0.4557, 0.5936, 0.2635], ["O", 0.5236, 0.3764, 0.9122], ["O", 0.5695, 0.7412, 0.8503], ["O", 0.7672, 0.0201, 0.3729], ["O", 0.025, 0.5549, 0.2647], ["O", 0.1009, 0.0585, 0.4066], ["O", 0.1075, 0.4468, 0.8839], ["Si", 0.3326, 0.6202, 0.2525], ["Si", 0.8288, 0.5383, 0.8233], ["Si", 0.5531, 0.6445, 0.3104], ["O", 0.3215, 0.8286, 0.6716], ["O", 0.6527, 0.7596, 0.7623], ["O", 0.1921, 0.3384, 0.8161], ["O", 0.0527, 0.0326, 0.5838], ["Si", 0.298, 0.9549, 0.6764], ["O", 0.9066, 0.6908, 0.2542], ["O", 0.2975, 0.6843, 0.5256], ["O", 0.9291, 0.6841, 0.8006], ["Si", 0.561, 0.6217, 0.4914], ["H", 0.3234, 0.7834, 0.2146], ["H", 0.1178, 0.7708, 0.1884], ["H", 0.2268, 0.9649, 0.2894], ["H", 0.859, 0.8459, 0.2976], ["H", 0.0712, 0.8142, 0.8828], ["H", 0.8369, 0.1762, 0.8521], ["H", 0.4334, 0.3455, 0.9236], ["H", 0.4257, 0.8327, 0.9171]]}, "structure_after_r2scan": {"lattice_angstrom": [[11.424, 0.0, 0.0], [-5.712, 9.894, 0.0], [0.0, 0.0, 28.083]], "sites_fractional": [["W", 0.1928, 0.7252, 0.0593], ["Se", 0.8581, 0.3913, 0.0003], ["Se", 0.8593, 0.3928, 0.1197], ["W", 0.3588, 0.06, 0.0604], ["Se", 0.0251, 0.7256, 0.0002], ["Se", 0.0246, 0.7258, 0.1175], ["W", 0.1914, 0.2251, 0.0602], ["Se", 0.8589, 0.8932, 0.0001], ["Se", 0.8593, 0.8927, 0.1193], ["W", 0.3588, 0.5602, 0.06], ["Se", 0.0255, 0.2259, 0.0004], ["Se", 0.0254, 0.2263, 0.1196], ["W", 0.5267, 0.8924, 0.0602], ["Se", 0.1924, 0.5589, 0.9999], ["Se", 0.1919, 0.5596, 0.1192], ["W", 0.5265, 0.3928, 0.0603], ["Se", 0.1933, 0.0603, 0.0003], ["Se", 0.1916, 0.059, 0.1198], ["W", 0.6931, 0.7258, 0.0597], ["Se", 0.3583, 0.3924, 0.0014], ["Se", 0.3588, 0.3929, 0.1195], ["W", 0.8589, 0.0594, 0.06], ["Se", 0.5262, 0.7258, 0.0004], ["Se", 0.5271, 0.7256, 0.1193], ["W", 0.6924, 0.2253, 0.0605], ["Se", 0.3601, 0.8941, 0.001], ["Se", 0.3591, 0.8924, 0.1191], ["W", 0.8574, 0.5577, 0.0596], ["Se", 0.5261, 0.2251, 0.0013], ["Se", 0.5258, 0.2261, 0.1201], ["W", 0.026, 0.8943, 0.0594], ["Se", 0.6923, 0.5591, 0.0004], ["Se", 0.6928, 0.5597, 0.1196], ["W", 0.0259, 0.393, 0.0598], ["Se", 0.6924, 0.0594, 0.0006], ["Se", 0.6925, 0.0587, 0.1199], ["Si", 0.5222, 0.2423, 0.6767], ["O", 0.1092, 0.4202, 0.6008], ["Si", 0.1441, 0.1893, 0.3811], ["O", 0.1194, 0.6155, 0.372], ["Si", 0.665, 0.1612, 0.4624], ["Si", 0.052, 0.4159, 0.2674], ["O", 0.8889, 0.5253, 0.6341], ["O", 0.8672, 0.9106, 0.3158], ["O", 0.9416, 0.3482, 0.6728], ["O", 0.2561, 0.963, 0.7324], ["O", 0.1907, 0.1375, 0.7063], ["Si", 0.047, 0.688, 0.2642], ["O", 0.4583, 0.5392, 0.4473], ["Si", 0.1755, 0.4709, 0.8274], ["O", 0.7699, 0.4159, 0.7793], ["O", 0.6595, 0.4355, 0.2333], ["O", 0.1051, 0.6781, 0.474], ["O", 0.0375, 0.9455, 0.7715], ["O", 0.6604, 0.2104, 0.2675], ["O", 0.9913, 0.2087, 0.5451], ["O", 0.5517, 0.276, 0.8295], ["Si", 0.7825, 0.1848, 0.2839], ["O", 0.4311, 0.0845, 0.6624], ["O", 0.9205, 0.2745, 0.2521], ["Si", 0.695, 0.8219, 0.8176], ["O", 0.7967, 0.2106, 0.4282], ["Si", 0.2016, 0.5546, 0.3465], ["O", 0.4648, 0.884, 0.8157], ["O", 0.6903, 0.5383, 0.8404], ["O", 0.4354, 0.6849, 0.7042], ["O", 0.1045, 0.4102, 0.321], ["O", 0.2964, 0.0345, 0.2846], ["Si", 0.0303, 0.9038, 0.621], ["Si", 0.3652, 0.031, 0.4149], ["O", 0.182, 0.5615, 0.6799], ["O", 0.8454, 0.566, 0.4553], ["Si", 0.1121, 0.9961, 0.46], ["Si", 0.9824, 0.065, 0.5412], ["Si", 0.5853, 0.7954, 0.7197], ["O", 0.3812, 0.7303, 0.2146], ["O", 0.2077, 0.1841, 0.3291], ["Si", 0.5507, 0.403, 0.855], ["O", 0.2886, 0.8834, 0.387], ["O", 0.6838, 0.6428, 0.2884], ["O", 0.3155, 0.6115, 0.8213], ["O", 0.8229, 0.955, 0.535], ["Si", 0.427, 0.7493, 0.8477], ["Si", 0.9291, 0.6151, 0.5862], ["O", 0.1709, 0.9231, 0.6409], ["O", 0.729, 0.0242, 0.2826], ["O", 0.5403, 0.2601, 0.7341], ["O", 0.5934, 0.7822, 0.3261], ["O", 0.901, 0.5157, 0.8611], ["Si", 0.9887, 0.7045, 0.452], ["Si", 0.1881, 0.0494, 0.7522], ["O", 0.6267, 0.5158, 0.4985], ["O", 0.1864, 0.4724, 0.234], ["O", 0.2669, 0.1609, 0.7941], ["O", 0.3807, 0.1381, 0.3744], ["O", 0.1923, 0.3401, 0.6698], ["O", 0.5503, 0.846, 0.5539], ["Si", 0.3808, 0.4774, 0.3988], ["O", 0.2936, 0.5489, 0.3875], ["O", 0.6409, 0.7721, 0.4828], ["O", 0.8374, 0.2643, 0.8624], ["Si", 0.7352, 0.9255, 0.3241], ["O", 0.8261, 0.2383, 0.3378], ["O", 0.2663, 0.0201, 0.459], ["O", 0.7247, 0.9777, 0.8124], ["O", 0.8192, 0.5233, 0.5463], ["O", 0.1535, 0.7702, 0.222], ["O", 0.2742, 0.3179, 0.4062], ["O", 0.6875, 0.8259, 0.6756], ["O", 0.8491, 0.3117, 0.5852], ["O", 0.9363, 0.7574, 0.5966], ["O", 0.0118, 0.2078, 0.3847], ["O", 0.6688, 0.0404, 0.4936], ["O", 0.3541, 0.38, 0.7419], ["Si", 0.3276, 0.688, 0.667], ["Si", 0.6021, 0.9892, 0.7869], ["O", 0.6732, 0.2972, 0.6541], ["O", 0.0403, 0.448, 0.5168], ["O", 0.4247, 0.4098, 0.8329], ["O", 0.0392, 0.4528, 0.8005], ["Si", 0.132, 0.6125, 0.5209], ["O", 0.3598, 0.7523, 0.8978], ["O", 0.4707, 0.2768, 0.2963], ["Si", 0.3346, 0.1562, 0.3211], ["Si", 0.4194, 0.6946, 0.5594], ["Si", 0.9683, 0.8346, 0.8134], ["O", 0.9398, 0.9091, 0.6652], ["O", 0.6437, 0.1435, 0.7852], ["Si", 0.8271, 0.9519, 0.6587], ["O", 0.0817, 0.0851, 0.4969], ["O", 0.8338, 0.8323, 0.8337], ["Si", 0.8323, 0.3627, 0.6382], ["O", 0.7362, 0.4484, 0.3123], ["Si", 0.7399, 0.469, 0.4961], ["O", 0.0192, 0.7554, 0.3972], ["O", 0.0037, 0.8408, 0.4766], ["Si", 0.143, 0.7656, 0.3671], ["O", 0.8482, 0.084, 0.6383], ["O", 0.0797, 0.8754, 0.855], ["Si", 0.7526, 0.5584, 0.271], ["O", 0.5887, 0.9357, 0.7327], ["O", 0.467, 0.5898, 0.5406], ["O", 0.0796, 0.6556, 0.568], ["O", 0.2872, 0.6562, 0.3028], ["O", 0.6863, 0.3058, 0.4865], ["Si", 0.2938, 0.2958, 0.6927], ["Si", 0.8533, 0.1665, 0.383], ["Si", 0.6213, 0.3257, 0.2779], ["Si", 0.1016, 0.4104, 0.6581], ["O", 0.1154, 0.7821, 0.311], ["O", 0.4878, 0.5207, 0.3545], ["Si", 0.627, 0.2738, 0.7811], ["O", 0.3762, 0.6736, 0.6145], ["Si", 0.9607, 0.4152, 0.853], ["O", 0.4258, 0.3092, 0.6635], ["O", 0.5168, 0.0832, 0.4358], ["Si", 0.3088, 0.3201, 0.7951], ["Si", 0.6721, 0.9076, 0.5147], ["Si", 0.9924, 0.3422, 0.5614], ["O", 0.4404, 0.5737, 0.2666], ["O", 0.5368, 0.3855, 0.9116], ["O", 0.5681, 0.7455, 0.8542], ["O", 0.7603, 0.0039, 0.3747], ["O", 0.0107, 0.533, 0.2684], ["O", 0.0972, 0.0457, 0.4073], ["O", 0.1029, 0.4504, 0.8805], ["Si", 0.3246, 0.6087, 0.2525], ["Si", 0.8213, 0.54, 0.8172], ["Si", 0.5472, 0.6278, 0.3106], ["O", 0.3209, 0.8243, 0.6726], ["O", 0.6414, 0.7504, 0.7654], ["O", 0.185, 0.3396, 0.8123], ["O", 0.0464, 0.0203, 0.5846], ["Si", 0.2933, 0.9483, 0.677], ["O", 0.9009, 0.675, 0.2542], ["O", 0.2926, 0.6721, 0.5265], ["O", 0.9174, 0.6839, 0.7925], ["Si", 0.5544, 0.6069, 0.4925], ["H", 0.3264, 0.7729, 0.212], ["H", 0.115, 0.7634, 0.1906], ["H", 0.2221, 0.9448, 0.2908], ["H", 0.862, 0.8456, 0.2929], ["H", 0.0677, 0.8109, 0.8792], ["H", 0.8437, 0.187, 0.8524], ["H", 0.4552, 0.373, 0.9265], ["H", 0.3988, 0.8335, 0.9166]]}, "definitions": "The barrier for holes is the channel's valence edge less the insulator's, and that for electrons is the insulator's conduction edge less the channel's. By our own rule, the glass's valence edge passes over one filled level for every 20 anions, which in oxides usually puts it 0.2 to 0.7 eV under the highest, and with nitrogen can put it further. Its conduction edge passes over up to as many empty levels that are spread over fewer than ten atoms.", "run_times": ["r²SCAN and HSE06 on the channel in our DFT code, 2 runs (3 to 12 atoms): 24 to 45 s each on 16 vCPUs (AMD EPYC, Intel Xeon).", "melt, quench and vibrations of the glass with PET-MAD, 6 runs (117 atoms): 2,438 to 2,602 s each on 4 vCPUs (AMD EPYC).", "r²SCAN relaxation of the glass in our DFT code, 6 runs (117 atoms): 114 to 294 s each on 16 vCPUs (AMD EPYC, Intel Xeon).", "levels of the glass in our DFT code, once with HSE06 and twice with dielectric-dependent PBE0, 6 runs (117 atoms): 205 to 374 s each on 16 vCPUs (AMD EPYC, Intel Xeon).", "melt and quench of the film with PET-MAD, 16 runs (150 atoms): 1,723 to 2,804 s each on 4 vCPUs (AMD EPYC).", "relaxation of the sheet on the film with PET-MAD and D3, 16 runs (186 atoms): 330 to 785 s each on 4 vCPUs (AMD EPYC).", "r²SCAN+rVV10 relaxation of the stack in our DFT code, 16 runs (186 atoms): 70 to 357 s each on 16 vCPUs (AMD EPYC, Intel Xeon)."]}